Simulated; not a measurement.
{"formula": "Ti3VS6", "space_group": "P-31c", "property": "band gap", "method": {"name": "HSE06, without phonons or spin–orbit coupling", "program": "dft", "known_error": "In our tests on 44 magnetic insulators of 3d metals, HSE06 missed the measured gap, mostly an edge of absorption, by 0.7 eV on average, and was usually too wide."}, "notes": ["HSE06's band edges were sought on its k-mesh, at points where the ground state's bands lie at or near their edges, and where its own levels pointed to a narrower gap. So a place that symmetry doesn't fix is usually taken from those bands, and is only rough.", "HSE06 can open a false gap in a magnetic chalcogenide, pnictide or intermetallic compound of V, Cr, Fe, Co or Ni that is really a metal, or make a real gap far too wide: in one of our tests three times the measured one.", "Coordinates of k are in the reciprocal axes of the conventional cell.", "The remaining notes are on the crystal's structure and ground state.", "Without a U, r²SCAN can turn an insulating sulfide or selenide with moments into a metal, as r²SCAN did GaV₄S₈ in our tests, though most such metals had no gap in HSE06 either.", "r²SCAN can give a metal moments that are too large, or that the real one lacks, and can choose the wrong order."], "values": {"band_gap_eV": 0.2, "gap_type": "indirect", "valence_top_at": "A", "conduction_bottom_at": "near k = (0.64, −0.27, 0.17)", "least_direct_gap_eV": 0.72, "least_direct_gap_at": "near k = (0, 0, 0.39)"}, "measured": ["Measured on V0.3333TiS2 (alloy): band gap 0 eV (a metal, no gap)."], "structure": {"cell": {"a": 5.908, "c": 11.735}, "sites": [["Ti", "2b", 0, 0, 0], ["Ti", "4f", "1/3", "2/3", 0.5051], ["V", "2c", "1/3", "2/3", 0.25], ["S", "12i", 0.0045, 0.3355, 0.1236]], "relaxed_in": "r²SCAN", "starting_structure": "a calculated one from the Open Quantum Materials Database"}, "ground_state": {"method": "r²SCAN", "program": "dft", "energy_above_hull_meV_per_atom": 0, "band_gap_eV": 0.0, "magnetic_order": "antiferromagnetic"}, "run_times": {"this_property": ["HSE06 single point with band energies, 6 runs (20 atoms, 48 k-points, spin-polarised): from 89 s (bands at 3 k-points) to 3.6 min (bands at 6 k-points) on 16 vCPUs, summing to 17 min.", "HSE06 single point with band energies (20 atoms, 48 k-points, bands at 9 k-points, spin-polarised): 3.8 min on 32 vCPUs (Intel Xeon).", "PBEsol+U single point, 2 runs (20 atoms, 12 k-points, spin-polarised): 10 to 11 s each on 4 vCPUs (AMD EPYC).", "PBEsol+U search for the lowest filling of the orbitals (20 atoms, 12 k-points, spin-polarised, light settings): 64 s on 4 vCPUs (AMD EPYC).", "Together these used 6.6 vCPU-hours."]}}